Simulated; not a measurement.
{"subject": "Segregation of Mg in place of Si to the (011) twin boundary of NiSi (MnP type)", "series": ["Guests in place of Si at the (011) twin boundary of NiSi (MnP type), in which the guest changes", "Mg in place of Si at the grain boundaries of NiSi (MnP type), in which the boundary changes"], "method": "Plane-wave PAW r²SCAN, at a cutoff of 480 eV, with no spin–orbit coupling, zero-point energy or entropy. The periodic cell has 160 sites and one guest for every 0.66 nm² of the boundary, 8.3 Å from its images. Its size is fixed, and its second boundary, whose atoms are held, is 14.4 Å away. The learned potential PET-MAD proposed forms at the boundary from 24 starts. r²SCAN relaxed 4 of those forms, mostly the likeliest to be lowest. The perfect crystal, in a cell of 96 sites, was searched likewise. Throughout, the perfect crystal included, the guest replaces one Si atom. It may prefer another sort of site, which isn't compared here. A guest beside a vacancy wasn't tried, and a large one may lie lower there. Relaxations ran to 0.015 eV/Å, looser than the program's default, on 6 k-points with a Gaussian smearing of 0.25 eV. Each energy is a single point on 31 k-points, at a smearing of 0.15 eV, with a search for lower electronic states, extrapolated to no smearing. In those the program solves a few k-points and interpolates to the rest, which isn't its default, and the search's trials take a coarser mesh. The other cells' meshes are about as dense. The other methods are such single points on r²SCAN's lowest structures, scaled to their own volume of NiSi: PBEsol (360 eV, lengths × 0.9978) and RPBE (360 eV, lengths × 1.0162). Neighbours are an element's atoms up to 1.25 times as far as its nearest. A segregation energy is a form's energy less that of the guest's lowest form in the perfect crystal, so a negative one means that the boundary binds it. Whether the guest would dissolve or precipitate isn't tested.", "known_errors": "In our tests on 6 cases in conducting compounds, twice the area moved the lowest segregation energy by 0.03 eV on average (3% of the mean size, and at most 0.05 eV), and the change in the work of separation by 0.02 eV on average (2% of the mean size, and at most 0.03 eV). Harder searches on other potentials found a form over 0.05 eV lower, in the bulk or at the boundary, in 1 of 20 random cases, and on the faces in 1 of 20. The wider cells were of NiAl, RuAl and TiN, the searches were in those, ZrN and TaN, and neither had a silicide or an antisite.", "lab_check": "Too few measurements could be compared to pass or fail our segregation energies in conducting compounds. Against the only one, a loosely measured free energy in NiAl, r²SCAN bound the guest too strongly, by 438% of the measured size.", "clean_boundary": {"method": "r²SCAN", "crystal": "MnP type", "disorientation_deg": 62.13, "energy_J_m2": 0.279, "excess_volume_A": 0.04, "work_of_separation_J_m2": 3.16, "roomiest_hole_radius_A": 1.95, "roomiest_hole_radius_in_the_bulk_A": 1.93, "repeat_in_coincidence_cells": 1, "found_by": "A search of 854 trials on interatomic potentials, ranked by the learned PET-MAD, varied the grains' slide, the boundary's number of atoms and its repeat, at the crystal's composition. r²SCAN relaxed the lowest candidates, and this is the lowest of those that ended soundly, or the simplest that ties with it."}, "in_the_perfect_crystal": [{"form": "in place of Si", "r²SCAN": {"site_without_the_guest": {"neighbours": "6 Ni at a mean 2.34 Å and 4 Si at a mean 2.91 Å", "Voronoi_volume_A3": 12.3}, "guest_to_neighbours_A": {"Ni": [2.43, 2.43, 2.47, 2.49, 2.49, 2.58], "Si": [2.73, 2.73, 2.97, 3.0, 3.14, 3.14, 3.35, 3.35]}, "guest_Voronoi_volume_A3": 13.8, "largest_move_of_the_host_A": 0.22, "guest_Bader_charge_e": 1.59}}], "at_the_boundary": [{"form": "in place of Si, 0.9 Å from the plane", "such_places_per_nm2": 12.05, "r²SCAN": {"site_without_the_guest": {"neighbours": "6 Ni at a mean 2.34 Å and 3 Si at a mean 2.78 Å", "Voronoi_volume_A3": 12.4}, "guest_to_neighbours_A": {"Ni": [2.44, 2.44, 2.48, 2.5, 2.55, 2.58], "Si": [2.72, 2.72, 3.05, 3.09, 3.18, 3.23, 3.24, 3.39, 3.39]}, "guest_Voronoi_volume_A3": 14.1, "largest_move_of_the_host_A": 0.27, "guest_Bader_charge_e": 1.58, "segregation_energy_eV": 0.09}}, {"form": "in place of Si, 2.0 Å from the plane", "such_places_per_nm2": 12.05, "r²SCAN": {"site_without_the_guest": {"neighbours": "6 Ni at a mean 2.33 Å and 3 Si at a mean 2.82 Å", "Voronoi_volume_A3": 12.2}, "guest_to_neighbours_A": {"Ni": [2.37, 2.4, 2.44, 2.48, 2.57, 2.61], "Si": [2.7, 2.82, 2.93, 3.14, 3.24, 3.24, 3.24, 3.35, 3.36]}, "guest_Voronoi_volume_A3": 13.9, "largest_move_of_the_host_A": 0.24, "guest_Bader_charge_e": 1.58, "segregation_energy_eV": 0.18}}], "lowest_form": {"segregation_energy_eV": {"r²SCAN": 0.09, "PBEsol": 0.1, "RPBE": 0.08}, "agreement": "The methods agree on the sign. In r²SCAN, PBEsol and RPBE the guest prefers the bulk. They span 0.02 eV, or 20% of the largest."}, "cohesion": {"method": "The cell is parted at the weakest cut that was found for the clean boundary (others may be as weak) by 13 Å of vacuum, with a dipole correction, and relaxed. The change in the work of separation is the guest's energy on the faces less that in its lowest form at the boundary (Rice and Wang's measure), so a positive one strengthens it and a negative one embrittles it. This is ideal brittle parting, with no plasticity, and it matters only as far as the guest gathers there. r²SCAN relaxed 3 of the potential's forms on the faces.", "lab_check": "Too few measurements could be compared to pass or fail our changes to cohesion in conducting compounds. r²SCAN had the right sign for 0 of 2 guests that mechanical tests find to strengthen NiAl's boundaries, or for 2 of 2 with the guest left where the cut finds it. No other compound was checked.", "with_the_guest_in_its_lowest_form_on_or_just_under_either_face": {"form": "in place of Si, 0.4 Å beyond the outermost plane of a face that ends in Si", "r²SCAN": {"site_without_the_guest": {"neighbours": "4 Ni at a mean 2.29 Å and 1 Si at a mean 2.49 Å"}, "guest_off_that_site_A": 0.42, "guest_to_neighbours_A": {"Ni": [2.51, 2.57, 2.59, 2.61], "Si": [2.73, 3.24, 3.34]}, "largest_move_of_the_host_A": 0.14, "guest_Bader_charge_e": 1.47, "change_in_work_function_eV": -0.8, "segregation_energy_eV": -0.8}, "change_in_work_of_separation_eV_per_guest": {"r²SCAN": -0.89, "PBEsol": -0.99, "RPBE": -0.73}, "at_this_coverage": {"r²SCAN": {"J_m2": -0.21, "percent_of_the_clean_work": -6.8}}, "agreement": "The methods agree on the sign. In r²SCAN, PBEsol and RPBE it lowers the work of separation of the boundary. They span 0.26 eV, or 26% of the largest."}, "with_the_guest_left_where_that_cut_finds_it": "the same form"}, "structure": {"about": "The lowest form at the boundary, relaxed in r²SCAN, in Å, from the guest outwards. The boundary is normal to z.", "cell": [[5.111, 6.496, 0.0], [-5.111, 6.496, 0.0], [0.0, 0.0, 28.746]], "atoms": "Mg 0.00 0.00 0.00; Ni -1.06 0.18 -2.19; Ni 1.74 1.24 1.20; Ni -0.93 1.91 1.27; Ni 1.65 -0.41 -1.83; Ni 1.70 -1.45 1.23; Ni -0.96 -2.12 1.11; Si -1.94 -1.69 -0.88; Si -1.79 -0.10 2.04; Si -2.47 1.56 -0.88; Si 2.57 1.49 -0.86; Si 0.75 3.09 0.17; Si 0.68 1.49 -2.78; Si -0.01 -1.76 -2.72; Si 0.08 -1.57 3.01; Si 0.78 -3.30 0.15; Ni -0.85 2.89 -1.61; Si 0.63 1.65 3.06; Si 3.18 -1.67 -0.84; Ni -3.46 1.19 1.09; Ni -3.47 -1.43 1.07; Ni -3.55 -0.34 -1.64; Si 3.38 -0.08 2.05; Ni 1.69 -3.05 -1.99; Ni -0.89 -3.62 -1.57; Ni 1.72 -0.25 3.75; Ni -0.88 0.27 4.18; Ni 1.65 3.42 -1.98; Si 2.52 3.17 2.08; Si -2.59 3.15 2.08; Si 2.59 -0.07 -3.81; Si -2.64 -0.09 -3.78; Ni 4.16 0.20 -2.00; Ni -0.88 4.46 1.09; Ni -0.90 1.21 -4.57; Ni -0.88 -4.67 1.07; Ni -0.98 2.98 3.82; Ni -3.41 -0.27 3.79; Ni -0.97 -1.44 -4.81; Ni 1.60 -2.04 -4.50; Si -1.83 3.14 -3.72; Ni -0.96 -3.49 3.76; Si -1.84 -3.35 -3.69; Ni 1.60 -2.96 4.16; Ni 1.68 1.81 -4.87; Si 0.01 4.76 -2.77; Si -1.84 -1.65 4.94; Si 0.71 -0.15 -5.63; Si 0.69 -4.95 -2.76; Ni 1.60 3.53 4.19; Si 0.09 4.88 3.05; Si 0.65 -4.85 3.04; Si -2.55 1.60 4.94; Si 2.59 1.60 4.93; Si 0.74 -0.04 5.86; Ni 4.26 0.28 4.18; Si 3.26 -1.64 4.94; Ni -3.45 1.81 -4.86; Si -0.02 6.40 0.11; Si -0.02 3.09 -5.65; Ni 1.59 4.43 -4.54; Si -0.01 -3.37 -5.63; Si -0.01 3.21 5.90; Si 0.00 -3.29 5.87; Ni -0.95 1.25 6.68; Ni -0.87 -5.27 -4.54; Si -1.85 1.49 -6.62; Ni -0.95 5.03 -4.87; Si -4.40 -0.15 -5.65; Ni 1.68 -1.99 6.68; Ni -0.87 -1.40 7.01; Si 2.55 -1.77 -6.59; Si -2.55 -1.76 -6.59; Si -4.37 -0.04 5.89; Ni 1.61 1.84 7.01; Ni -0.88 -0.46 -7.37; Si 3.28 1.49 -6.61; Ni -3.43 -1.99 6.69; Ni 1.67 0.12 -7.71; Ni 1.60 2.79 -7.37; Ni -3.51 1.84 7.02; Si 2.55 -0.10 7.79; Si -2.55 -0.10 7.79; Ni -0.96 -3.12 -7.71; Ni 1.58 -3.70 -7.38; Ni -3.44 0.12 -7.72; Ni -0.96 3.38 -7.72; Ni 4.22 -0.46 -7.38; Ni -0.95 -5.24 6.69; Si -1.83 3.14 7.79; Si -0.01 1.43 -8.51; Si -1.82 -3.35 7.79; Ni -0.88 5.10 7.02; Si 0.72 -1.82 -8.51; Si 0.00 1.51 8.76; Si 0.73 -1.74 8.76; Ni -0.95 -0.43 9.53; Si -1.85 -0.21 -9.46; Si 0.73 4.67 -8.51; Si -0.01 -5.07 -8.51; Ni 1.60 0.15 9.87; Si 0.73 4.76 8.76; Si 3.26 -0.21 -9.46; Ni 1.68 2.81 9.53; Si 0.00 -4.98 8.76; Si -2.55 3.04 -9.46; Si 2.57 3.04 -9.46; Ni 1.68 -3.68 9.53; Ni -0.88 -3.10 9.87; Ni 4.16 -0.43 9.53; Ni 1.60 1.11 -10.23; Ni -0.88 3.40 9.87; Ni -3.51 0.15 9.87; Ni -0.88 -2.14 -10.23; Ni -0.98 1.66 -10.61; Ni 1.69 -1.59 -10.61; Ni -3.51 1.11 -10.23; Si -1.82 1.45 10.67; Si 2.55 -1.80 10.67; Si -2.56 -1.80 10.67; Ni -0.88 4.36 -10.23; Si 3.29 1.45 10.67; Ni -3.42 -1.59 -10.61; Si 0.07 -0.26 -11.34; Si 0.02 -0.21 11.61; Ni -0.98 -4.84 -10.61; Si 0.65 2.99 -11.34; Si 0.65 -3.51 -11.34; Si 0.71 3.04 11.61; Si 0.71 -3.45 11.61; Ni 1.68 1.11 12.38; Si -1.80 -1.79 -12.34; Ni -0.96 -2.14 12.38; Si 2.51 1.46 -12.34; Si -2.60 1.46 -12.34; Ni -3.43 1.11 12.38; Ni -0.86 1.66 12.77; Si 3.32 -1.79 -12.34; Si 0.07 6.23 -11.34; Ni 1.58 -1.59 12.77; Ni -0.96 4.36 12.38; Si 0.01 6.29 11.61; Ni -0.92 0.18 -13.30; Ni -3.53 -1.59 12.77; Ni 1.64 -0.47 -13.30; Ni -0.92 2.78 -13.30; Si -1.91 -0.26 13.49; Ni -0.86 -4.84 12.77; Ni 1.64 -3.07 -13.30; Ni -3.47 -0.47 -13.30; Ni 1.64 3.43 -13.30; Ni -0.92 -3.72 -13.30; Si 3.21 -0.26 13.49; Ni 4.19 0.18 -13.30; Si -2.49 2.99 13.49; Si 2.62 2.99 13.49; Si 0.76 1.46 -14.25; Si -0.04 -1.79 -14.25; Si -0.04 4.71 -14.25; Si 0.76 -5.04 -14.25"}, "run_times": ["relaxations with the learned potential PET-MAD, which propose the guest's sites, 3 runs (96 to 160 atoms): 81 to 115 s each on 16 vCPUs (AMD EPYC).", "r²SCAN relaxation, 8 runs (96 to 160 atoms): 98 to 707 s each on 8 vCPUs (AMD EPYC, AMD EPYC 9755, Intel Xeon).", "r²SCAN single point, with a search for lower electronic states, in the DFT code, 2 runs (96 atoms): 336 to 531 s each on 8 vCPUs (AMD EPYC).", "PBEsol stresses of the perfect crystal, for its lattice, in the DFT code (8 atoms): 54 s on 16 vCPUs (AMD EPYC).", "PBEsol single point, with a search for lower electronic states, in the DFT code, 2 runs (96 atoms): 165 to 220 s each on 8 vCPUs (AMD EPYC).", "RPBE stresses of the perfect crystal, for its lattice, in the DFT code (8 atoms): 49 s on 16 vCPUs (AMD EPYC).", "RPBE single point, with a search for lower electronic states, in the DFT code, 2 runs (96 atoms): 156 to 230 s each on 8 vCPUs (AMD EPYC).", "r²SCAN single point, with a search for lower electronic states, in the DFT code, 2 runs (160 atoms): 39 to 70 s each on one H200.", "r²SCAN single point, with a search for lower electronic states, in the DFT code, 3 runs (160 atoms): 821 to 1,641 s each on 16 vCPUs (Intel Xeon).", "PBEsol single point, with a search for lower electronic states, in the DFT code, 2 runs (160 atoms): 800 to 968 s each on 16 vCPUs (AMD EPYC 9755, Intel Xeon).", "PBEsol single point, with a search for lower electronic states, in the DFT code, 2 runs (160 atoms): 21 to 27 s each on one H200.", "RPBE single point, with a search for lower electronic states, in the DFT code, 2 runs (160 atoms): 598 to 1,001 s each on 16 vCPUs (Intel Xeon).", "RPBE single point, with a search for lower electronic states, in the DFT code, 2 runs (160 atoms): 23 to 34 s each on one H200.", "r²SCAN relaxation (160 atoms): 13 s on one H200.", "r²SCAN relaxation, 4 runs (160 atoms): 312 to 1,132 s each on 16 vCPUs (AMD EPYC, Intel Xeon)."]}